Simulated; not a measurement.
{"formula": "LaAgGa", "space_group": "Imm2", "property": "plasma frequency and Fermi velocity", "method": {"name": "r²SCAN", "program": "The DFT code and BoltzTraP2 26.3.1", "known_error": "In our tests on 28 metals, its plasma frequencies missed the measured ones by 13% in the median and were mostly too high, most of all in the magnets Fe and FeSn, at 1.7 and 2.6 times the measured."}, "notes": ["BoltzTraP2 interpolated the bands from 1619 irreducible k-points. The sums over the Fermi surface are at 300 K, without spin–orbit coupling. The plasma frequency is Drude's, unscreened. All electrons are taken to have one mean free path λ, which isn't calculated. Correlations that make electrons heavier are left out."], "caution": "The crystal's structure or ground state is in some doubt; see the notes after the results.", "structure": {"cell": {"a": 4.725, "b": 7.455, "c": 8.031}, "sites": [["La", "2a", 0, 0, 0], ["La", "2b", 0, 0.5, 0.0582], ["Ag", "4d", 0, 0.2178, 0.3657], ["Ga", "4d", 0, 0.3103, 0.6982]], "relaxed_in": "r²SCAN", "starting_structure": "a calculated one, made by putting other elements into a structure from the Materials Project or the Crystallography Open Database and relaxing it with the learned potential PET-OMat"}, "values": {"plasma_frequency_eV": 2.59, "rms_fermi_velocity_1e5_m_per_s": 3.67, "resistivity_times_mean_free_path_1e-16_ohm_m2": 29.6, "lowest_plasma_frequency_eV": 2.36, "highest_plasma_frequency_eV": 2.83, "resistivity_times_mean_free_path_along_best_axis_1e-16_ohm_m2": 26.0, "resistivity_times_mean_free_path_along_worst_axis_1e-16_ohm_m2": 38.1}, "ground_state": {"method": "r²SCAN", "program": "dft", "energy_above_hull_meV_per_atom": 0, "magnetic_order": "none"}, "notes_on_the_results": {"notes": ["The plasma frequency is 2.83 eV along a, 2.56 along b and 2.36 along c, with a root mean square of 2.59. On their own k-mesh, these sums have 0.45 states per eV and atom at the Fermi level.", "The resistivity times λ is 26.0 × 10⁻¹⁶ Ω m² along b, 27.3 along a and 38.1 along c, with a harmonic mean of 29.6.", "The remaining notes are on the crystal's structure and ground state.", "Learned potentials relaxed some other structures of this formula and put them higher, and DFT didn't calculate them, so one may still be lower."]}, "run_times": {"this_property": ["r²SCAN single point with band energies (6 atoms, 320 k-points, bands at 106 k-points): 16 s on 4 vCPUs (AMD EPYC).", "r²SCAN single point with band energies, 6 runs (6 atoms, 320 k-points): from 11 s (bands at 231 k-points) to 28 s (bands at 1,619 k-points) on 16 vCPUs (AMD EPYC), summing to 1.7 min.", "BoltzTraP2, band interpolation and Boltzmann transport, 4 runs (6 atoms, 5 bands): from 6 s (106 irreducible k-points) to 13 s (1,619 irreducible k-points) on 4 vCPUs (AMD EPYC), summing to 31 s.", "Together these used 31 vCPU-minutes."]}}